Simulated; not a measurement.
{"formula": "Zr2Co3Si5", "space_group": "Ibam", "property": "magnetic ground state among collinear orders", "method": {"name": "r²SCAN", "program": "dft", "known_error": "On metals of V to Ni other than oxides and halides in our tests, it told rightly whether a magnet has a net moment or is an antiferromagnet in 82 of 96, made strong magnets' net moments 14% too large on average, and gave moments to 13 of 22 that have no magnetic order. Its competing phases and elements may have used any of our builds. Put on one zero, their energies agreed within 0.13 meV per atom in nine of ten, but about one magnetic run in fifty ended in another state."}, "notes": ["The moments are spins alone, and a site's is that within a sphere whose radius is about 0.4 of its atom's shortest bond.", "A label such as Co1 counts that element's sites, in the structure's order.", "Plain r²SCAN's moments in the antiferromagnetic metals that we tested were about right where the measured ones are large, but 1 to 2 μB too high where those are about 2 μB or less. Plain r²SCAN also gives moments, small or large, to many metals that have no magnetic order."], "caution": "Some of these results are doubtful; see the notes after them.", "structure": {"cell": {"a": 9.332, "b": 10.652, "c": 5.463}, "sites": [["Zr", "8j", 0.2301, 0.3642, 0], ["Co", "4a", 0, 0, 0.25], ["Co", "8j", 0.112, 0.6376, 0], ["Si", "4b", 0.5, 0, 0.25], ["Si", "8g", 0, 0.2293, 0.25], ["Si", "8j", 0.16, 0.1002, 0]], "relaxed_in": "r²SCAN", "starting_structure": "a calculated one from the Alexandria database"}, "values": {"magnetic_order": "antiferromagnetic", "kind_of_order_is_decided_in_this_method": false, "net_moment_μB_per_formula_unit": 0.0, "site_moments_μB": {"Co1": [0.5, -0.5]}, "list_of_orders": [{"order": "the ground state's order (spins opposed in none of the Co1–Co1 pairs at 2.73 Å and all at 7.08 Å)", "energy_meV_per_magnetic_atom": -3.5}, {"order": "spins opposed in none of the Co1–Co1 pairs at 2.73 Å and half at 7.08 Å", "energy_meV_per_magnetic_atom": -1.3}, {"order": "parallel spins", "energy_meV_per_magnetic_atom": 0}, {"order": "spins opposed in half of the Co1–Co1 pairs at 2.73 Å and half at 7.08 Å (0.2 μB on Co)", "energy_meV_per_magnetic_atom": 49}]}, "ground_state": {"method": "r²SCAN", "program": "dft", "energy_above_hull_meV_per_atom": 0}, "notes_on_the_results": {"notes": ["By their coarse meshes of k-points, the list's energies can be several meV off.", "The magnetic order is undecided, since the lowest states are too close to rank with confidence. One of them has a net moment of 0.4 μB per formula unit, and the values are for another. Spins are parallel out to 5.46 Å, and opposed in all of the Co1–Co1 pairs at 7.08 Å and in all at 7.59 Å. The spins form alternating (010) layers, 5.3 Å apart.", "This is the lowest state found from nine collinear starts. The list's distances and energies, per magnetic atom, are from rougher runs with fewer k-points, on the structure relaxed from parallel spins. With the full k-points, and relaxed only where that promised a gain, this state lies 1.5 meV per magnetic atom below parallel spins. Relaxing this order promised next to no gain, so its structure is the one to which the parallel start relaxed. The list leaves out the state without moments, which lies at +49. The atoms that count as magnetic here are 1/3 of the Co."]}}